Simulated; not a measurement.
{"formula": "FeCo7Ir2", "space_group": "P-1", "property": "electric field gradients and quadrupole couplings", "method": {"name": "r²SCAN", "program": "dft", "known_error": "These runs use the DFT code's usual PAW data, as the ground state did."}, "notes": ["The gradients are for atoms at rest. Vzz is the tensor's principal value of largest size. A coupling is the size of eQVzz/h, for the isotope's tabulated quadrupole moment Q (Stone, IAEA, INDC(NDS)-0833, 2021). A site's number counts its element's sites in the structure's order.", "Spin–orbit coupling is left out, which can move the gradients at and beside Ir. In our tests it moved some heavy elements' by next to nothing, and Bi's in Bi₂Se₃ by over half.", "The gradients are those of the magnetic state, whose order, uneven filling of the orbitals or slight distortion can give a site a gradient or an asymmetry that the structure's symmetry forbids. Where it makes a site's atoms differ, the largest is given. An NQR line leaves out the hyperfine field of that order, which would split it.", "The remaining notes are on the crystal's structure and ground state.", "r²SCAN puts the magnetic metals Cr, Fe and Co too low in energy beside many of their compounds, so one that has been made can seem unstable, most of all where that element is among its competing phases.", "r²SCAN can give a metal moments that are too large, or that the real one lacks, and can choose the wrong order."], "caution": "Some of these results are doubtful; see the notes after them.", "structure": {"cell": {"a": 4.43, "b": 4.429, "c": 6.787, "alpha": 70.94, "beta": 71.06, "gamma": 80.34}, "sites": [["Fe", "1a", 0, 0, 0], ["Co", "1h", 0.5, 0.5, 0.5], ["Co", "2i", 0.2086, 0.9974, 0.5988], ["Co", "2i", 0.3053, 0.4989, 0.8982], ["Co", "2i", 0.405, 0.9999, 0.2004], ["Ir", "2i", 0.102, 0.4967, 0.2957]], "relaxed_in": "r²SCAN", "starting_structure": "a calculated one from the Alexandria database"}, "values": {"sites": {"Fe": {"Vzz_1e21_V_per_m2": -2.7, "asymmetry": 0.52}, "Co1": {"Vzz_1e21_V_per_m2": 2.07, "asymmetry": 0.69, "isotope": "59Co", "quadrupole_coupling_size_MHz": 21.1, "highest_NQR_line_MHz": 4.29}, "Co2": {"Vzz_1e21_V_per_m2": -1.19, "asymmetry": 1.0, "isotope": "59Co", "quadrupole_coupling_size_MHz": 12.1, "highest_NQR_line_MHz": 2.31}, "Co3": {"Vzz_1e21_V_per_m2": 1.12, "asymmetry": 0.02, "isotope": "59Co", "quadrupole_coupling_size_MHz": 11.3, "highest_NQR_line_MHz": 2.43}, "Co4": {"Vzz_1e21_V_per_m2": -1.44, "asymmetry": 0.93, "isotope": "59Co", "quadrupole_coupling_size_MHz": 14.6, "highest_NQR_line_MHz": 2.84}, "Ir": {"Vzz_1e21_V_per_m2": -1.4, "asymmetry": 0.79, "Vzz_axis": "at 87° to its shortest bond (to Co)", "isotope": "191Ir", "quadrupole_coupling_size_MHz": 27.5, "highest_NQR_line_MHz": 15.1}}}, "ground_state": {"method": "r²SCAN", "program": "dft", "energy_above_hull_meV_per_atom": 52, "magnetic_order": "ferromagnetic"}, "notes_on_the_results": {"notes": ["By Löwdin's projections in the DFT code, Ir's d orbitals hold 8.12 electrons, and dxy + dx²−y² − (dxz + dyz)/2 − dz² is +0.04, with z along the axis of Vzz. These counts move charge from anions to cations, so they compare only between sites with like neighbours, and to about 0.03 electron. A positive imbalance makes Vzz more positive, but uneven p orbitals, which aren't counted, often outweigh it.", "The gradient at Ir is less sure than the known error says.", "At Fe, Co1, Co2, Co3 and Co4, a coarser mesh of k-points may change the gradient by up to a quarter, or by 0.04 × 10²¹ V/m² where it is small.", "Where the asymmetry is near 1, Vzz's sign and axis say little."]}, "run_times": {"this_property": ["r²SCAN single point with electric field gradients (10 atoms, 3,680 k-points, spin-polarised): 3.5 min on 60 vCPUs (Intel Xeon).", "r²SCAN single point with electric field gradients on a coarser k-mesh as a check (10 atoms, 1,764 k-points, spin-polarised): 5.3 min on 16 vCPUs (Intel Xeon).", "r²SCAN single point (10 atoms, 847 k-points, spin-polarised): 2.8 min on 16 vCPUs (AMD EPYC).", "Together these used 5.6 vCPU-hours."]}}